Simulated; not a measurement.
{"property": "core-level binding energies and their shifts (XPS)", "surface": "hydroxylated monoclinic HfO₂(-111), with 2.3 terminal OH and 2.3 bridging OH per nm²", "species": "What this step leaves on the surface.", "step": "First ligand exchange, on hydroxylated monoclinic HfO₂(-111), with 2.3 terminal OH and 2.3 bridging OH per nm²: Si(OEt)₄ binds at O–H and loses OEt as EtOH", "equation": "O–H* + Si(OEt)₄ → O–Si(OEt)₃* + EtOH", "notation": "A star marks what is bound to the surface. OEt is ethoxo.", "molecules": ["Si(OEt)₄, tetraethoxysilane (TEOS)", "EtOH, ethanol"], "structure_from": "r²SCAN+rVV10 in our DFT code relaxed it, after a search with a learned potential. In that functional the step's energy is -2.29 eV, where a negative one is downhill. That doesn't show that the step occurs, and the product may have lower forms.", "series": ["Core levels after a step on several surfaces: Si(OEt)₄ binds at X–H and loses OEt as EtOH, changing the surface", "Core levels after a step on hydroxylated monoclinic HfO₂(-111), with 2.3 terminal OH and 2.3 bridging OH per nm²: M(OEt)₄ binds at O–H and loses OEt as EtOH, changing the central atom M", "Core levels after a step on hydroxylated monoclinic HfO₂(-111), with 2.3 terminal OH and 2.3 bridging OH per nm²: SiL₄ binds at O–H and loses L as HL, changing the ligand L", "Core levels after a step on hydroxylated monoclinic HfO₂(-111), with 2.3 terminal OH and 2.3 bridging OH per nm²: a precursor of Si binds at O–H and loses OEt as EtOH, changing the rest of the precursor"], "slab": "The slab was cut from the bulk crystal, with 3 trilayers, of which the lowest is held. Water was split on it, at places that were sought with the learned potential PET-MAD and ranked in r²SCAN+rVV10. Its back has the same ending, which is held too. Here its cell has 81 O, 36 Hf, 26 H, Si and 6 C in all, on 1.31 nm², which makes 0.76 of the added species per nm². A terminal OH can lean over to bridge two Hf at almost no change of energy, so an adsorbate can move it. On the like face of ZrO₂ every OH is bridging.", "definition": "A binding energy is the energy that takes one electron out of that atom's core shell, with the other electrons relaxed and the nuclei held, as in the main line of an X-ray photoelectron spectrum (XPS). It counts from the clean face's vacuum level, with the substrate's own lines held where they are on the clean face, as spectra are aligned in practice. A measured spectrum counts from the sample's Fermi level, and so lies several eV lower, so it's the distances between the lines here, the substrate's included, that compare with one. A shift is this line less the other, so that a positive one is a higher binding energy. Its initial-state part is the change in the depth of the shell's Kohn–Sham level without a hole, and its final-state part is the rest, which is negative where the hole is better screened. Satellites, multiplets and vibrations are left out.", "method": "Plane-wave PAW DFT in VASP 6.6.1, in r²SCAN, HSE06 and PBEsol, all on that one structure, with a cutoff of 450 eV, real-space projectors, Gaussian smearing of 0.05 eV, the Γ point, and the Coulomb kernel cut off across the vacuum. The PAW files are O, Hf_sv_GW, H, Si_GW and C. Each energy is the difference of two self-consistent total energies, with and without the hole (ΔSCF). The hole is spherical and has no spin, and the rest of the core is frozen. The runs have no spin. The electron leaves the slab. Our own classical correction turns the thin slab, with a hole in every cell, into a thick solid with one hole. It treats the hole as a charge in a layered dielectric (after Komsa and Pasquarello, Phys. Rev. Lett. 110, 095505, 2013), whose permittivity is the slab's own answer to a field in r²SCAN. With a hole the bands' fillings are held, with few or no empty bands, so VASP's warnings of too few bands and of their order are expected. The energy is minimised until a step gains under 3 meV, or for at most 16 steps (twice, if those still gain over 30), in PBEsol from the ground state's orbitals, and then in each other functional from the last one's. That aims at the state which grows out of the ground state, though where the hole pulls an empty level down, electrons can drift into it. Charges are Bader's, from critic2, and count the hole's own. They're only a rough guide to a shift, since a hole makes its atom's basin swell, and the border between two atoms of one element moves easily. So a species' gain of Bader electrons overstates what the hole draws from the slab, most of all where its atom is bonded to the surface. A bond here is a distance within about 0.4 Å of the sum of two covalent radii. For H that is 0.3 Å, so a line's fragment may be named without an H that bridges to the surface.", "scale": "The calculation gives only differences, so each functional is made to match one measured line of each element, which no shift depends on: Si 2p3/2 at 107.1 eV in SiH4 gas (our estimate from the 107.3 eV that Ozaki et al., 2016 give for Si 2p, which we take for the doublet's centre); O 1s at 539.9 eV in H2O gas (as given by Ozaki et al., 2016); C 1s at 290.84 eV in CH4 gas (as given by Wang and Chong, 2025); Hf 4f7/2 at 14.2 eV from the Fermi level in hafnium (as given by the X-Ray Data Booklet), with HSE06 made to match r²SCAN on HfCl4 gas instead. ", "known_errors": "Our lab check was on OH, water and small molecules on oxides, half of them on TiO₂. r²SCAN missed 14 measured shifts between two lines of one element in one sample by 0.30 eV on average, or 11% of their mean size (HSE06 by 0.31 eV and PBEsol by 0.29 eV), and by 1.1 at most, and had the right sign in 14 of the 14 of 0.2 eV or more. It missed 4 distances between lines of unlike elements by 0.34 eV on average, or 0.16% (HSE06 by 0.26 eV and PBEsol by 0.53 eV), and by 0.5 at most. That met our own marks. It had no case like this one, with such a species on this sort of substrate, so these values' errors may be larger. A transition metal's own line in a compound is less sure: r²SCAN missed 6 measured shifts of Ti, Cr, Fe and Co between gases by 0.45 eV on average, or 18% (HSE06 by 0.30 eV). The scale of Hf is set in a metallic crystal, and carries over to other materials less well. On such scales r²SCAN's binding energies of gases were off from measurements by -0.1 to +0.1 eV for Sn, -1.2 to -0.3 eV for Ti, -1.1 to -0.3 eV for Cr, +0.3 to +0.4 eV for Fe and +0.2 to +0.9 eV for Co (at most 0.3%), and no other element was tested. A distance between such a line and another element's has that error too, and shifts between like compounds should be surer. On the molecules by which we chose the PAW files, r²SCAN's shifts differed on average from those of all-electron PySCF, whose whole core relaxes, by 0.18 eV for Si (7%; 6 molecules; 0.11 eV in the final-state part alone), 0.03 eV for O (2%; 8 molecules; 0.05 eV in the final-state part alone), 0.05 eV for C (1%; 10 molecules; 0.03 eV in the final-state part alone) and 0.04 eV for Hf (2%; 3 molecules; 0.25 eV in the final-state part alone). In tests on a few insulators and semiconductors, a line moved by 0.03 eV on average and 0.16 at most with the holes twice as far apart, at the same coverage (21 holes, in PBEsol); by 0.03 eV on average and 0.10 at most with a thicker slab (9 holes, in PBEsol); by 0.01 eV on average and 0.08 at most with a finer k-mesh (15 holes, in PBEsol); by 0.03 eV on average and 0.13 at most with a cutoff of 600 eV and exact projectors (9 holes, in r²SCAN). Between our thin slabs of one compound, the distance of the substrate's own lines from each other varies by up to about 0.4 eV (0.7 in SrTiO₃). No shift of a surface species from a free molecule was checked against measurements, and such a one also has the error of the face's vacuum level. The lines are for this coverage, and include the field of the species in the other cells. In three PBEsol tests outside metals, a quarter of the coverage moved a line by 0.14 to 0.37 eV, or 14 to 27% of the species' change to the vacuum level. A line also depends on its structure: bonds 0.02 Å shorter moved one molecule's Hf 4f by 0.22 eV.", "substrate": {"about": "Its own lines are of a hole on one atom near the clean slab's middle, which is only 5 Å under its outermost atoms, moved by their initial-state shifts to the mean of that element's atoms there.", "binding_energy_eV": {"Hf 4f7/2": {"r²SCAN": 21.33, "HSE06": 21.31, "PBEsol": 20.97}, "O 1s": {"r²SCAN": 535.2, "HSE06": 535.2, "PBEsol": 535.35}}, "standard_deviation_of_those_atoms'_levels_in_r²SCAN_eV": {"Hf": 0.05, "O": 0.21}, "electronic_permittivity_in_the_slab's_middle_in_r²SCAN": 4.5, "change_of_the_vacuum_level_from_the_clean_face's_in_r²SCAN_eV": -0.39}, "lines": [{"line": "Si 2p3/2", "atom": "Si1", "which_is": "Si in C6H15O3Si, bonded to 3 O, and to 2 O of the surface", "atoms_like_it_with_itself": 1, "bond_lengths_ang": {"O": [1.67, 1.73, 1.74], "surface O": [1.64, 1.85]}, "height_over_the_clean_face's_outermost_heavy_atom_ang": 0.5, "binding_energy_eV": {"r²SCAN": 107.16, "HSE06": 107.2, "PBEsol": 106.94}, "shifts": [{"from": "free Si(OEt)4's Si bonded to 4 O", "eV": {"r²SCAN": -0.35, "HSE06": -0.35, "PBEsol": -0.42}, "initial-state_part_in_r²SCAN_eV": 1.02, "final-state_part_in_r²SCAN_eV": -1.37}], "in_r²SCAN": {"bader_charge_without_and_with_the_hole_e": [3.21, 3.34], "species'_gain_of_bader_electrons_with_the_hole": 0.42, "correction_for_the_hole's_images_already_included_eV": 2.66}}, {"line": "O 1s", "atom": "O2", "which_is": "O in C6H15O3Si, bonded to C and Si, and to Hf of the surface", "atoms_like_it_with_itself": 2, "bond_lengths_ang": {"C": [1.44], "Si": [1.73], "surface Hf": [2.25]}, "height_over_the_clean_face's_outermost_heavy_atom_ang": 0.4, "binding_energy_eV": {"r²SCAN": 537.22, "HSE06": 537.21, "PBEsol": 537.28}, "shifts": [{"from": "the substrate's own line", "eV": {"r²SCAN": 2.01, "HSE06": 2.01, "PBEsol": 1.93}, "initial-state_part_in_r²SCAN_eV": 1.03, "final-state_part_in_r²SCAN_eV": 0.98}, {"from": "free Si(OEt)4's O bonded to C and Si", "eV": {"r²SCAN": -0.34, "HSE06": -0.34, "PBEsol": -0.38}, "initial-state_part_in_r²SCAN_eV": 1.12, "final-state_part_in_r²SCAN_eV": -1.46}], "in_r²SCAN": {"bader_charge_without_and_with_the_hole_e": [-1.38, -0.81], "species'_gain_of_bader_electrons_with_the_hole": 0.19, "range_of_the_like_atoms'_initial-state_shifts_from_this_one_eV": [0.0, 0.25], "correction_for_the_hole's_images_already_included_eV": 2.67}}, {"line": "C 1s", "atom": "C3", "which_is": "C in C6H15O3Si, bonded to 2 H, O and C", "atoms_like_it_with_itself": 3, "bond_lengths_ang": {"H": [1.09, 1.09], "O": [1.44], "C": [1.51]}, "height_over_the_clean_face's_outermost_heavy_atom_ang": 1.4, "binding_energy_eV": {"r²SCAN": 291.26, "HSE06": 291.32, "PBEsol": 291.2}, "shifts": [{"from": "free Si(OEt)4's C bonded to 2 H, O and C", "eV": {"r²SCAN": -0.74, "HSE06": -0.72, "PBEsol": -0.79}, "initial-state_part_in_r²SCAN_eV": 0.42, "final-state_part_in_r²SCAN_eV": -1.16}], "in_r²SCAN": {"bader_charge_without_and_with_the_hole_e": [0.51, -0.58], "species'_gain_of_bader_electrons_with_the_hole": 0.15, "range_of_the_like_atoms'_initial-state_shifts_from_this_one_eV": [-0.19, 0.14], "correction_for_the_hole's_images_already_included_eV": 2.77}}, {"line": "O 1s", "atom": "O4", "which_is": "O in C6H15O3Si, bonded to C and Si", "atoms_like_it_with_itself": 1, "bond_lengths_ang": {"C": [1.42], "Si": [1.67]}, "height_over_the_clean_face's_outermost_heavy_atom_ang": 2.1, "binding_energy_eV": {"r²SCAN": 536.42, "HSE06": 536.4, "PBEsol": 536.53}, "shifts": [{"from": "the substrate's own line", "eV": {"r²SCAN": 1.21, "HSE06": 1.2, "PBEsol": 1.18}, "initial-state_part_in_r²SCAN_eV": -0.27, "final-state_part_in_r²SCAN_eV": 1.48}, {"from": "free Si(OEt)4's O bonded to C and Si", "eV": {"r²SCAN": -1.14, "HSE06": -1.14, "PBEsol": -1.13}, "initial-state_part_in_r²SCAN_eV": -0.18, "final-state_part_in_r²SCAN_eV": -0.96}], "in_r²SCAN": {"bader_charge_without_and_with_the_hole_e": [-1.38, -0.78], "species'_gain_of_bader_electrons_with_the_hole": 0.15, "correction_for_the_hole's_images_already_included_eV": 2.89}}, {"line": "C 1s", "atom": "C5", "which_is": "C in C6H15O3Si, bonded to 3 H and C", "atoms_like_it_with_itself": 3, "bond_lengths_ang": {"H": [1.09, 1.09, 1.09], "C": [1.51]}, "height_over_the_clean_face's_outermost_heavy_atom_ang": 2.0, "binding_energy_eV": {"r²SCAN": 289.71, "HSE06": 289.72, "PBEsol": 289.68}, "shifts": [{"from": "free Si(OEt)4's C bonded to 3 H and C", "eV": {"r²SCAN": -0.72, "HSE06": -0.72, "PBEsol": -0.77}, "initial-state_part_in_r²SCAN_eV": 0.27, "final-state_part_in_r²SCAN_eV": -0.99}], "in_r²SCAN": {"bader_charge_without_and_with_the_hole_e": [0.05, -1.07], "species'_gain_of_bader_electrons_with_the_hole": 0.1, "range_of_the_like_atoms'_initial-state_shifts_from_this_one_eV": [-0.07, 0.0], "correction_for_the_hole's_images_already_included_eV": 2.86}}, {"line": "Hf 4f7/2", "atom": "Hf6", "which_is": "surface Hf bonded to 6 O, and to O of the species", "atoms_like_it_with_itself": 2, "bond_lengths_ang": {"O": [2.03, 2.07, 2.15, 2.16, 2.21, 2.21], "species O": [2.2]}, "height_over_the_clean_face's_outermost_heavy_atom_ang": -1.6, "binding_energy_eV": {"r²SCAN": 21.51, "HSE06": 21.51, "PBEsol": 21.14}, "shifts": [{"from": "the substrate's own line", "eV": {"r²SCAN": 0.18, "HSE06": 0.2, "PBEsol": 0.17}, "initial-state_part_in_r²SCAN_eV": 0.05, "final-state_part_in_r²SCAN_eV": 0.13}], "in_r²SCAN": {"bader_charge_without_and_with_the_hole_e": [2.68, 2.83], "correction_for_the_hole's_images_already_included_eV": 2.42}}, {"line": "O 1s", "atom": "O7", "which_is": "surface O bonded to 3 Hf, and to Si of the species", "atoms_like_it_with_itself": 1, "bond_lengths_ang": {"Hf": [2.21, 2.22, 2.24], "species Si": [1.85]}, "height_over_the_clean_face's_outermost_heavy_atom_ang": -1.3, "binding_energy_eV": {"r²SCAN": 535.4, "HSE06": 535.42, "PBEsol": 535.55}, "shifts": [{"from": "the substrate's own line", "eV": {"r²SCAN": 0.2, "HSE06": 0.22, "PBEsol": 0.2}, "initial-state_part_in_r²SCAN_eV": -0.17, "final-state_part_in_r²SCAN_eV": 0.37}], "in_r²SCAN": {"bader_charge_without_and_with_the_hole_e": [-1.44, -0.87], "correction_for_the_hole's_images_already_included_eV": 2.47}}, {"line": "O 1s", "atom": "O8", "which_is": "surface O bonded to Hf, and to Si of the species", "atoms_like_it_with_itself": 1, "bond_lengths_ang": {"Hf": [2.04], "species Si": [1.64]}, "hydrogen_bonds": ["accepted from O, 1.95 Å from the H"], "height_over_the_clean_face's_outermost_heavy_atom_ang": 0.0, "binding_energy_eV": {"r²SCAN": 535.18, "HSE06": 535.16, "PBEsol": 535.29}, "shifts": [{"from": "the substrate's own line", "eV": {"r²SCAN": -0.02, "HSE06": -0.04, "PBEsol": -0.05}, "initial-state_part_in_r²SCAN_eV": -0.64, "final-state_part_in_r²SCAN_eV": 0.62}], "in_r²SCAN": {"bader_charge_without_and_with_the_hole_e": [-1.47, -0.85], "correction_for_the_hole's_images_already_included_eV": 2.57}}], "agreement_of_the_functionals": {"shifts_whose_sign_they_agree_on": 9, "shifts_whose_sign_they_disagree_on": 0, "other_shifts_within_0.1_eV_of_zero_in_one_or_more": 1, "their_mean_span": "0.04 eV, or 6% of the shifts' mean size"}, "clean_face's_top_atoms'_binding_energies_in_r²SCAN_eV": ["O bonded to H and Hf, 0.0 Å deep: 535.96", "Hf bonded to 7 O, 1.9 Å deep: 21.28", "Hf bonded to 7 O, 2.2 Å deep: 21.59", "O bonded to H and 2 Hf, 0.6 Å deep: 536.22", "O bonded to 3 Hf, 1.3 Å deep: 534.75", "O bonded to 3 Hf, 1.2 Å deep: 535.15", "Hf bonded to 6 O, 1.9 Å deep: 21.52", "O bonded to 4 Hf, 2.8 Å deep: 535.51", "O bonded to 3 Hf, 2.0 Å deep: 534.75", "O bonded to 3 Hf, 1.7 Å deep: 535.11", "O bonded to 3 Hf, 3.2 Å deep: 535.19"], "structure": {"about": "In Å, with z along the outward normal. The atoms with lines are numbered, and the rest of the species and the slab's nearest atoms follow.", "cell_ang": [[11.87, 0.0, 0.0], [-4.945, 11.033, 0.0], [0.0, 0.0, 25.0]], "atoms": ["Si1 0.00 0.00 0.00", "O2 0.87 -1.49 -0.10", "C3 1.40 -2.28 0.99", "O4 -0.16 0.01 1.67", "C5 2.61 -1.61 1.58", "Hf6 1.45 2.05 -2.04", "O7 0.49 0.08 -1.78", "O8 -1.57 -0.07 -0.49", "C -2.35 0.13 2.70", "C -1.17 -0.74 2.32", "H -2.80 0.57 1.81", "H -2.03 0.93 3.37", "H -3.11 -0.47 3.22", "H -1.52 -1.57 1.68", "H -0.73 -1.19 3.21", "C -0.28 3.23 1.50", "C 0.96 2.47 1.10", "O 0.70 1.59 -0.03", "H -0.65 3.84 0.68", "H -1.06 2.53 1.81", "H -0.05 3.88 2.35", "H 1.76 3.14 0.78", "H 1.34 1.85 1.92", "H 2.34 -0.67 2.06", "H 3.06 -2.26 2.34", "H 3.35 -1.42 0.81", "H 1.68 -3.24 0.55", "H 0.61 -2.43 1.73", "H -2.58 -1.73 -0.69", "O 2.71 3.60 -2.41", "Hf -1.61 0.46 -2.46", "O 2.41 1.03 -3.56", "O -0.34 2.05 -3.24", "O 3.23 1.23 -1.11", "O 0.37 3.94 -1.64", "Hf 0.95 -2.04 -2.28", "O 3.81 -3.89 -0.47", "O -1.11 -1.53 -3.07", "H 3.01 -5.40 -0.71", "H 3.73 1.95 -0.67", "O 2.48 -6.15 -1.09", "O -3.56 -0.09 -2.41", "O -0.31 -3.61 -1.62", "O -3.12 -2.45 -1.08", "O 2.97 -1.42 -2.20", "H 4.63 -3.95 0.03", "O 4.43 3.57 -0.43", "O 2.06 -3.80 -2.39", "O -2.66 2.29 -2.21", "Hf 4.16 0.19 -2.69", "Hf 1.61 5.43 -2.40", "O 1.00 -2.20 -4.32"]}, "run_times": ["the ground state of a slab in VASP, in PBEsol and then r²SCAN and then HSE06, with its answer to a field (150 atoms): 4,053 s on 16 vCPUs (AMD EPYC).", "a core hole of a slab in VASP, in PBEsol and then r²SCAN and then HSE06, 8 runs (150 atoms): 2,484 to 3,959 s each on 16 vCPUs (AMD EPYC, Intel Xeon)."]}